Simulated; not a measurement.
{"formula": "TlCaAsCl6", "space_group": "P312", "property": "relaxed structure and formation energy", "method": {"name": "r²SCAN+rVV10", "program": "our DFT code"}, "notes": ["A learned potential took the relaxation's first steps, and DFT finished it. No distortion of lower symmetry was looked for, except any that an order of spins or orbitals brings, so the crystal may be unstable against one.", "The values with spin–orbit coupling rest on a further run, with no atom moved. All the others leave it out. In our tests on six compounds, our DFT code and VASP differed by 0.01 eV per atom on average in the coupling's effect on the formation energy.", "The hull is built from a list of measured and predicted phases of these elements, in the same method. Most of those were relaxed by a learned potential and then loosely by DFT, which in a few left the potential's cell as it was.", "Without spin–orbit coupling, which lowers free atoms of Tl, Pb, Bi and Po, the cohesive energy is too high.", "The formation energy is relative to hcp Tl, fcc Ca, grey As and Cl₂ molecules.", "Our list of phases has no other structure of this formula, so none was compared.", "Without spin–orbit coupling, the gap in r²SCAN+rVV10 of a halide of Tl or Pb is typically about 10% too narrow.", "With spin–orbit coupling a gap in r²SCAN+rVV10 is usually too narrow, so it needn't be nearer the real one than the gap without."], "structure": {"cell": {"a": 6.826, "c": 6.654}, "sites": [["Tl", "1a", 0, 0, 0], ["Ca", "1d", "1/3", "2/3", 0.5], ["As", "1f", "2/3", "1/3", 0.5], ["Cl", "6l", 0.3822, 0.0242, 0.7208]], "relaxed_in": "r²SCAN+rVV10", "before_relaxation": {"source": "a calculated one from the Alexandria database", "space_group": "P312", "cell": {"a": 6.905, "c": 7.012}, "sites": [["Tl", "1a", 0, 0, 0], ["Ca", "1d", "1/3", "2/3", 0.5], ["As", "1f", "2/3", "1/3", 0.5], ["Cl", "6l", 0.3806, 0.0248, 0.7099]]}}, "values": {"formation_energy_eV_per_atom": -1.547, "energy_above_hull_meV_per_atom": 73, "cohesive_energy_eV_per_atom": 3.27, "band_gap_eV": 3.13, "gap_is_direct": false, "least_direct_gap_eV": 3.5, "density_g_per_cm3": 3.29, "volume_Å3_per_atom": 29.83, "magnetic_order": "none", "formation_energy_with_spin_orbit_eV_per_atom": -1.525, "band_gap_with_spin_orbit_eV": 2.91, "least_direct_gap_with_spin_orbit_eV": 3.33, "dimensions_of_bonding": 3, "is_polar": false, "nearest_neighbours_Å": {"As–Cl": 2.51, "Ca–Cl": 2.72, "Tl–Cl": 3.14}, "neighbours": {"Tl": "6 Cl at 3.14 Å [TlCl₆ octahedron, angles 88 to 95°]", "Ca": "6 Cl at 2.72 Å [CaCl₆ octahedron, angles 78 to 96°]", "As": "6 Cl at 2.51 Å [AsCl₆ octahedron, angles 86 to 96°]", "Cl": "1 As at 2.51 Å, 1 Ca at 2.72 Å and 1 Tl at 3.14 Å"}, "lowest_mixture_of_other_formulas": [{"formula": "TlCaCl3", "space_group": "Cmcm", "share_of_atoms": 0.556, "formation_energy_eV_per_atom": -2.191, "structure_is_from": "the Materials Project"}, {"formula": "AsCl3", "space_group": "P2_12_12_1", "share_of_atoms": 0.444, "formation_energy_eV_per_atom": -0.905, "structure_is_from": "the Materials Project"}], "energy_above_that_mixture_meV_per_atom": 73}, "notes_on_the_results": {"notes": ["Through its 6 Cl, Tl shares corners with 6 Ca and 6 As. Through its 6 Cl, Ca shares edges with 3 As, and corners with 6 Tl. Through its 6 Cl, As shares edges with 3 Ca, and corners with 6 Tl.", "No moments survive from a start with parallel spins.", "The band gap is indirect, from Γ to a point near k = (0.13, 0.13, 0.33). The least direct gap lies at Γ. Here k is in the reciprocal axes of the conventional cell."], "on_the_method": {"known_error": "On compounds with a large volume per atom in our tests, it missed measured formation enthalpies by 0.06 eV per atom and volumes by 1.7% on average. Its competing phases and elements may have used any of our builds. Put on one zero, their energies agreed within 0.13 meV per atom in nine of ten, but about one magnetic run in fifty ended in another state."}}, "run_times": {"relaxation_and_ground_state": ["The learned potential PET-MAD, first guess at the structure, which DFT may not use (9 atoms): 15 s on 4 vCPUs (AMD EPYC).", "Our DFT code, r²SCAN+rVV10 single point, 2 runs (9 atoms): 12 s (3×3×3 k-mesh) and 20 s (4×4×4 k-mesh, spin-polarised) on 4 vCPUs (Intel Xeon).", "Our DFT code, r²SCAN+rVV10 relaxation, 2 runs (9 atoms, 4×4×4 k-mesh): 18 s (2 steps) and 38 s (7 steps) on 4 vCPUs (Intel Xeon).", "Our DFT code, r²SCAN+rVV10 relaxation (9 atoms, 150 k-points, 2 steps): 6 s on 16 vCPUs (Intel Xeon).", "Our DFT code, r²SCAN+rVV10 single point with band energies, 4 runs (9 atoms, 4×4×4 k-mesh): from 14 s (bands at 21 k-points) to 35 s (bands at 53 k-points) on 4 vCPUs (Intel Xeon), summing to 99 s.", "Our DFT code, r²SCAN+rVV10+SOC single point with band energies, 2 runs (9 atoms, 3×3×3 k-mesh): 10 s (with a search for the band edges over many further k-points) and 16 s (bands at 11 k-points) on 16 vCPUs (Intel Xeon).", "Together these used 22 vCPU-minutes."]}}